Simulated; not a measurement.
{"material": "amorphous La₀.₆B₀.₄O₁.₅ on GaN", "family": "amorphous insulators on GaN and silicon carbide", "design": {"channel": "GaN", "host": "La", "guest": "B", "share": 0.4, "nitrogen": 0}, "what": "one periodic stack of amorphous La₀.₆B₀.₄O₁.₅ and GaN(0001), with two interfaces", "formula": "Ga120La25B17H18N120O72", "method": "Quenched from the melt with the learned potential PET-MAD, and partly relaxed in r²SCAN with the channel's inner planes held. The barriers use this stack's line-up, HSE06 edges for the channel, and dielectric-dependent PBE0 edges for the vibrating glass. The channel is two mirrored halves, whose backs are capped with hydrogen and face each other across a gap.", "check_against_measurements": {"summary": "Barriers for holes were compared with 18 photoemission values from three groups, mostly of simple oxides on GaN. A change of insulator within one group's values was 0.63 eV off, against 1.03 eV for predicting no change, but among the metal oxides alone it was hardly better than predicting no change. Barriers for electrons failed the same check (1.6 eV off, no better than no change), and oxynitrides, the interface's own dipole and the other properties are unchecked.", "properties": {"barrier for holes": {"bar": "missed, with an error in a change of 0.63 eV, where 0.5 was allowed and predicting no change gives 1.03", "least_change_taken_as_resolved": "0.65 eV"}}, "failed": {"barrier for electrons": "an error in a change of 1.63 eV, against a bar of 0.50 and 1.60 for predicting no change"}}, "known_limit": "Against 12 measured cases on GaN and SiC, ten of this method's conduction edges were within about 0.8 eV, as often high as low. MgO's was about 3 eV too low, and that of an oxide of Al and Ti 1.5 eV too high. So a change in the barrier for electrons between insulators was no better than predicting none.", "caveats": ["By our own rule, a cell is partly crystallised if its cations' strongest Bragg peak is over half a perfect crystal's. Glassy ones have 0.15 to 0.4 of it, and some lie between.", "The hybrid's gaps of these glasses can miss those of real films by about 2 eV either way. Silica's is 9.9 eV against a measured 8.9 (Afanas'ev and Stesmans, 2000), and MgO's barriers on GaN are 2.3 eV for holes and 0.1 for electrons, against a measured 1.2 and 2.8 (Supardan and colleagues, 2019)."], "against_photoemission": "This very pair wasn't compared. In the check's La₂O₃ on GaN, the barrier for holes is 0.97 eV below one group's measured value. This design may miss by another amount.", "quench_ps": 13.8, "partly_crystallised": false, "strongest_bragg_peak_of_the_cations": 0.219, "barriers_ev": {"electrons": 2.53, "holes": 0.72}, "r2scan_gap_at_one_k_point_ev": 1.859, "largest_force_left_ev_angstrom": 0.317, "structure_from_learned_potential": {"lattice_angstrom": [[9.567, 5.524, 0.0], [-9.567, 5.524, 0.0], [0.0, 0.0, 46.724]], "sites_fractional": [["Ga", 0.9893, 0.4805, 0.5998], ["Ga", 0.166, 0.8311, 0.5894], ["Ga", 0.9926, 0.9897, 0.6021], ["Ga", 0.174, 0.3287, 0.6032], ["Ga", 0.3323, 0.6663, 0.6027], ["Ga", 0.3279, 0.1587, 0.5996], ["Ga", 0.5046, 0.5051, 0.6017], ["Ga", 0.6636, 0.8309, 0.5998], ["Ga", 0.502, 0.0009, 0.5986], ["Ga", 0.658, 0.3308, 0.6016], ["Ga", 0.8387, 0.6594, 0.6005], ["Ga", 0.8345, 0.1611, 0.6013], ["N", 0.1595, 0.6583, 0.5875], ["N", 0.3345, 0.9976, 0.5848], ["N", 0.1612, 0.1563, 0.5874], ["N", 0.3348, 0.5018, 0.5884], ["N", 0.4956, 0.8311, 0.5865], ["N", 0.4918, 0.3301, 0.5872], ["N", 0.6735, 0.6669, 0.587], ["N", 0.8308, 0.9951, 0.5865], ["N", 0.6686, 0.1678, 0.5874], ["N", 0.8285, 0.4904, 0.5863], ["N", 0.9984, 0.8298, 0.5855], ["N", 0.0051, 0.3248, 0.587], ["Ga", 0.1661, 0.6622, 0.5441], ["Ga", 0.3361, 0.0027, 0.5429], ["Ga", 0.1653, 0.1655, 0.5455], ["Ga", 0.3334, 0.4996, 0.546], ["Ga", 0.4994, 0.8326, 0.5448], ["Ga", 0.4995, 0.3337, 0.5453], ["Ga", 0.6673, 0.6665, 0.5452], ["Ga", 0.833, 0.9997, 0.5451], ["Ga", 0.6683, 0.168, 0.5453], ["Ga", 0.8324, 0.4986, 0.5448], ["Ga", 0.9966, 0.8334, 0.5435], ["Ga", 0.001, 0.3312, 0.5453], ["N", 0.0, 0.5, 0.5312], ["N", 0.1667, 0.8333, 0.5312], ["N", 0.0, 0.0, 0.5312], ["N", 0.1667, 0.3333, 0.5312], ["N", 0.3333, 0.6667, 0.5312], ["N", 0.3333, 0.1667, 0.5312], ["N", 0.5, 0.5, 0.5312], ["N", 0.6667, 0.8333, 0.5312], ["N", 0.5, 0.0, 0.5312], ["N", 0.6667, 0.3333, 0.5312], ["N", 0.8333, 0.6667, 0.5312], ["N", 0.8333, 0.1667, 0.5312], ["Ga", 0.0, 0.5, 0.4893], ["Ga", 0.1667, 0.8333, 0.4893], ["Ga", 0.0, 0.0, 0.4893], ["Ga", 0.1667, 0.3333, 0.4893], ["Ga", 0.3333, 0.6667, 0.4893], ["Ga", 0.3333, 0.1667, 0.4893], ["Ga", 0.5, 0.5, 0.4893], ["Ga", 0.6667, 0.8333, 0.4893], ["Ga", 0.5, 0.0, 0.4893], ["Ga", 0.6667, 0.3333, 0.4893], ["Ga", 0.8333, 0.6667, 0.4893], ["Ga", 0.8333, 0.1667, 0.4893], ["N", 0.1667, 0.6667, 0.4756], ["N", 0.3333, 1.0, 0.4756], ["N", 0.1667, 0.1667, 0.4756], ["N", 0.3333, 0.5, 0.4756], ["N", 0.5, 0.8333, 0.4756], ["N", 0.5, 0.3333, 0.4756], ["N", 0.6667, 0.6667, 0.4756], ["N", 0.8333, 1.0, 0.4756], ["N", 0.6667, 0.1667, 0.4756], ["N", 0.8333, 0.5, 0.4756], ["N", 0.0, 0.8333, 0.4756], ["N", 1.0, 0.3333, 0.4756], ["Ga", 0.1667, 0.6667, 0.4337], ["Ga", 0.3333, 1.0, 0.4337], ["Ga", 0.1667, 0.1667, 0.4337], ["Ga", 0.3333, 0.5, 0.4337], ["Ga", 0.5, 0.8333, 0.4337], ["Ga", 0.5, 0.3333, 0.4337], ["Ga", 0.6667, 0.6667, 0.4337], ["Ga", 0.8333, 1.0, 0.4337], ["Ga", 0.6667, 0.1667, 0.4337], ["Ga", 0.8333, 0.5, 0.4337], ["Ga", 0.0, 0.8333, 0.4337], ["Ga", 1.0, 0.3333, 0.4337], ["N", 0.0, 0.5, 0.42], ["N", 0.1667, 0.8333, 0.42], ["N", 0.0, 0.0, 0.42], ["N", 0.1667, 0.3333, 0.42], ["N", 0.3333, 0.6667, 0.42], ["N", 0.3333, 0.1667, 0.42], ["N", 0.5, 0.5, 0.42], ["N", 0.6667, 0.8333, 0.42], ["N", 0.5, 0.0, 0.42], ["N", 0.6667, 0.3333, 0.42], ["N", 0.8333, 0.6667, 0.42], ["N", 0.8333, 0.1667, 0.42], ["Ga", 0.0, 0.5, 0.3782], ["Ga", 0.1667, 0.8333, 0.3782], ["Ga", 0.0, 0.0, 0.3782], ["Ga", 0.1667, 0.3333, 0.3782], ["Ga", 0.3333, 0.6667, 0.3782], ["Ga", 0.3333, 0.1667, 0.3782], ["Ga", 0.5, 0.5, 0.3782], ["Ga", 0.6667, 0.8333, 0.3782], ["Ga", 0.5, 0.0, 0.3782], ["Ga", 0.6667, 0.3333, 0.3782], ["Ga", 0.8333, 0.6667, 0.3782], ["Ga", 0.8333, 0.1667, 0.3782], ["N", 0.1667, 0.6667, 0.3645], ["N", 0.3333, 1.0, 0.3645], ["N", 0.1667, 0.1667, 0.3645], ["N", 0.3333, 0.5, 0.3645], ["N", 0.5, 0.8333, 0.3645], ["N", 0.5, 0.3333, 0.3645], ["N", 0.6667, 0.6667, 0.3645], ["N", 0.8333, 1.0, 0.3645], ["N", 0.6667, 0.1667, 0.3645], ["N", 0.8333, 0.5, 0.3645], ["N", 0.0, 0.8333, 0.3645], ["N", 1.0, 0.3333, 0.3645], ["H", 0.3333, 1.0, 0.3426], ["H", 0.1667, 0.1667, 0.3426], ["H", 0.3333, 0.5, 0.3426], ["H", 0.5, 0.8333, 0.3426], ["H", 0.6667, 0.6667, 0.3426], ["H", 0.6667, 0.1667, 0.3426], ["H", 0.8333, 0.5, 0.3426], ["H", 0.0, 0.8333, 0.3426], ["H", 1.0, 0.3333, 0.3426], ["Ga", 0.9963, 0.4939, 0.9996], ["Ga", 0.1656, 0.8359, 0.0019], ["Ga", 0.0021, 0.0006, 0.0014], ["Ga", 0.1693, 0.3358, 0.0019], ["Ga", 0.3307, 0.6702, 0.9978], ["Ga", 0.3353, 0.1716, 0.0007], ["Ga", 0.4929, 0.5003, 0.9993], ["Ga", 0.6675, 0.8402, 0.001], ["Ga", 0.5011, 0.0001, 0.0076], ["Ga", 0.6646, 0.332, 0.9972], ["Ga", 0.8351, 0.664, 0.9984], ["Ga", 0.8346, 0.1655, 0.0026], ["N", 0.1632, 0.6673, 0.0129], ["N", 0.3347, 0.0029, 0.0145], ["N", 0.1676, 0.1676, 0.0147], ["N", 0.3323, 0.5071, 0.0144], ["N", 0.4978, 0.8316, 0.0148], ["N", 0.5, 0.3373, 0.013], ["N", 0.6662, 0.6682, 0.0107], ["N", 0.8364, 0.9989, 0.0147], ["N", 0.6678, 0.1674, 0.0143], ["N", 0.8299, 0.4955, 0.0131], ["N", 0.9971, 0.8315, 0.0144], ["N", 0.0002, 0.3311, 0.0146], ["Ga", 0.1664, 0.6661, 0.0552], ["Ga", 0.3321, 0.0005, 0.0568], ["Ga", 0.1667, 0.1669, 0.0562], ["Ga", 0.3336, 0.5014, 0.0557], ["Ga", 0.4991, 0.8309, 0.0567], ["Ga", 0.5005, 0.3342, 0.0551], ["Ga", 0.667, 0.6663, 0.0546], ["Ga", 0.8342, 0.9997, 0.0563], ["Ga", 0.6683, 0.169, 0.0565], ["Ga", 0.833, 0.4993, 0.0549], ["Ga", 0.9988, 0.8324, 0.0559], ["Ga", 0.0007, 0.3339, 0.0561], ["N", 0.0, 0.5, 0.0693], ["N", 0.1667, 0.8333, 0.0693], ["N", 0.0, 0.0, 0.0693], ["N", 0.1667, 0.3333, 0.0693], ["N", 0.3333, 0.6667, 0.0693], ["N", 0.3333, 0.1667, 0.0693], ["N", 0.5, 0.5, 0.0693], ["N", 0.6667, 0.8333, 0.0693], ["N", 0.5, 0.0, 0.0693], ["N", 0.6667, 0.3333, 0.0693], ["N", 0.8333, 0.6667, 0.0693], ["N", 0.8333, 0.1667, 0.0693], ["Ga", 0.0, 0.5, 0.1112], ["Ga", 0.1667, 0.8333, 0.1112], ["Ga", 0.0, 0.0, 0.1112], ["Ga", 0.1667, 0.3333, 0.1112], ["Ga", 0.3333, 0.6667, 0.1112], ["Ga", 0.3333, 0.1667, 0.1112], ["Ga", 0.5, 0.5, 0.1112], ["Ga", 0.6667, 0.8333, 0.1112], ["Ga", 0.5, 0.0, 0.1112], ["Ga", 0.6667, 0.3333, 0.1112], ["Ga", 0.8333, 0.6667, 0.1112], ["Ga", 0.8333, 0.1667, 0.1112], ["N", 0.1667, 0.6667, 0.1249], ["N", 0.3333, 1.0, 0.1249], ["N", 0.1667, 0.1667, 0.1249], ["N", 0.3333, 0.5, 0.1249], ["N", 0.5, 0.8333, 0.1249], ["N", 0.5, 0.3333, 0.1249], ["N", 0.6667, 0.6667, 0.1249], ["N", 0.8333, 1.0, 0.1249], ["N", 0.6667, 0.1667, 0.1249], ["N", 0.8333, 0.5, 0.1249], ["N", 0.0, 0.8333, 0.1249], ["N", 1.0, 0.3333, 0.1249], ["Ga", 0.1667, 0.6667, 0.1668], ["Ga", 0.3333, 1.0, 0.1668], ["Ga", 0.1667, 0.1667, 0.1668], ["Ga", 0.3333, 0.5, 0.1668], ["Ga", 0.5, 0.8333, 0.1668], ["Ga", 0.5, 0.3333, 0.1668], ["Ga", 0.6667, 0.6667, 0.1668], ["Ga", 0.8333, 1.0, 0.1668], ["Ga", 0.6667, 0.1667, 0.1668], ["Ga", 0.8333, 0.5, 0.1668], ["Ga", 0.0, 0.8333, 0.1668], ["Ga", 1.0, 0.3333, 0.1668], ["N", 0.0, 0.5, 0.1805], ["N", 0.1667, 0.8333, 0.1805], ["N", 0.0, 0.0, 0.1805], ["N", 0.1667, 0.3333, 0.1805], ["N", 0.3333, 0.6667, 0.1805], ["N", 0.3333, 0.1667, 0.1805], ["N", 0.5, 0.5, 0.1805], ["N", 0.6667, 0.8333, 0.1805], ["N", 0.5, 0.0, 0.1805], ["N", 0.6667, 0.3333, 0.1805], ["N", 0.8333, 0.6667, 0.1805], ["N", 0.8333, 0.1667, 0.1805], ["Ga", 0.0, 0.5, 0.2223], ["Ga", 0.1667, 0.8333, 0.2223], ["Ga", 0.0, 0.0, 0.2223], ["Ga", 0.1667, 0.3333, 0.2223], ["Ga", 0.3333, 0.6667, 0.2223], ["Ga", 0.3333, 0.1667, 0.2223], ["Ga", 0.5, 0.5, 0.2223], ["Ga", 0.6667, 0.8333, 0.2223], ["Ga", 0.5, 0.0, 0.2223], ["Ga", 0.6667, 0.3333, 0.2223], ["Ga", 0.8333, 0.6667, 0.2223], ["Ga", 0.8333, 0.1667, 0.2223], ["N", 0.1667, 0.6667, 0.236], ["N", 0.3333, 1.0, 0.236], ["N", 0.1667, 0.1667, 0.236], ["N", 0.3333, 0.5, 0.236], ["N", 0.5, 0.8333, 0.236], ["N", 0.5, 0.3333, 0.236], ["N", 0.6667, 0.6667, 0.236], ["N", 0.8333, 1.0, 0.236], ["N", 0.6667, 0.1667, 0.236], ["N", 0.8333, 0.5, 0.236], ["N", 0.0, 0.8333, 0.236], ["N", 1.0, 0.3333, 0.236], ["H", 0.3333, 1.0, 0.2579], ["H", 0.1667, 0.1667, 0.2579], ["H", 0.3333, 0.5, 0.2579], ["H", 0.5, 0.8333, 0.2579], ["H", 0.6667, 0.6667, 0.2579], ["H", 0.6667, 0.1667, 0.2579], ["H", 0.8333, 0.5, 0.2579], ["H", 0.0, 0.8333, 0.2579], ["H", 1.0, 0.3333, 0.2579], ["O", 0.844, 0.1529, 0.7033], ["La", 0.5014, 0.2615, 0.8471], ["La", 0.5018, 0.0036, 0.789], ["O", 0.0138, 0.4741, 0.9613], ["La", 0.0017, 0.2967, 0.926], ["O", 0.4081, 0.7283, 0.7158], ["O", 0.2199, 0.8536, 0.8029], ["B", 0.4037, 0.7944, 0.7403], ["O", 0.6329, 0.8201, 0.6384], ["O", 0.2302, 0.1993, 0.7518], ["La", 0.5188, 0.7211, 0.9268], ["O", 0.2065, 0.3028, 0.6409], ["O", 0.8758, 0.651, 0.9606], ["O", 0.5888, 0.6127, 0.7494], ["La", 0.1424, 0.6006, 0.7906], ["O", 0.2738, 0.4589, 0.7813], ["O", 0.0971, 0.3163, 0.8412], ["O", 0.4781, 0.0142, 0.6384], ["O", 0.0913, 0.1778, 0.9038], ["B", 0.0384, 0.5365, 0.7178], ["B", 0.7762, 0.0138, 0.7127], ["O", 0.4044, 0.7432, 0.7672], ["O", 0.042, 0.0005, 0.9616], ["O", 0.6592, 0.9004, 0.9636], ["La", 0.2773, 0.367, 0.8769], ["O", 0.4056, 0.4169, 0.8319], ["B", 0.9655, 0.2263, 0.8488], ["O", 0.1747, 0.8832, 0.9622], ["O", 0.5323, 0.8534, 0.8272], ["La", 0.0129, 0.1418, 0.6673], ["O", 0.7406, 0.7196, 0.9314], ["La", 0.1953, 0.9012, 0.7201], ["O", 0.5441, 0.5263, 0.7014], ["O", 0.0565, 0.9435, 0.7995], ["La", 0.4974, 0.8481, 0.6703], ["O", 0.7897, 0.8716, 0.8702], ["B", 0.3154, 0.4383, 0.9489], ["O", 0.9757, 0.1829, 0.7836], ["O", 0.7305, 0.9097, 0.6927], ["La", 0.8941, 0.8045, 0.8362], ["O", 0.2915, 0.9262, 0.6712], ["O", 0.6557, 0.2488, 0.8859], ["O", 0.6315, 0.3321, 0.6403], ["La", 0.0959, 0.677, 0.6549], ["O", 0.4651, 0.3529, 0.8914], ["B", 0.1719, 0.1738, 0.7233], ["O", 0.764, 0.9918, 0.7416], ["La", 0.4909, 0.2103, 0.9218], ["O", 0.6178, 0.1901, 0.7461], ["La", 0.8569, 0.4476, 0.8757], ["La", 0.9391, 0.9377, 0.9079], ["B", 0.638, 0.6043, 0.7229], ["O", 0.2671, 0.6286, 0.8296], ["O", 0.2161, 0.2845, 0.7056], ["O", 0.3394, 0.7062, 0.9595], ["La", 0.6704, 0.0055, 0.8651], ["O", 0.1034, 0.6689, 0.7052], ["O", 0.8886, 0.6409, 0.9106], ["B", 0.7523, 0.0206, 0.949], ["O", 0.0558, 0.5026, 0.9006], ["O", 0.3198, 0.0366, 0.8856], ["La", 0.3207, 0.8271, 0.8533], ["O", 0.7374, 0.7541, 0.8008], ["O", 0.3038, 0.483, 0.9223], ["O", 0.386, 0.1775, 0.7839], ["O", 0.4487, 0.4935, 0.9604], ["O", 0.8398, 0.1575, 0.6404], ["B", 0.3632, 0.0178, 0.6495], ["B", 0.3479, 0.1829, 0.7574], ["O", 0.1032, 0.5045, 0.7394], ["La", 0.3379, 0.5032, 0.7354], ["O", 0.3914, 0.9119, 0.739], ["O", 0.2383, 0.1427, 0.8517], ["O", 0.3111, 0.6946, 0.641], ["La", 0.8351, 0.8343, 0.7586], ["O", 0.9489, 0.6024, 0.8278], ["B", 0.5387, 0.1932, 0.7246], ["O", 0.8868, 0.6649, 0.6388], ["B", 0.1209, 0.8728, 0.7889], ["O", 0.0788, 0.0408, 0.7157], ["B", 0.8245, 0.6627, 0.9341], ["O", 0.4665, 0.8311, 0.8911], ["O", 0.5676, 0.2228, 0.6967], ["B", 0.8519, 0.479, 0.8135], ["O", 0.6292, 0.291, 0.9602], ["La", 0.4385, 0.337, 0.6666], ["O", 0.7308, 0.3972, 0.8282], ["O", 0.9823, 0.4608, 0.6393], ["B", 0.8672, 0.1345, 0.8023], ["B", 0.2134, 0.0333, 0.8698], ["O", 0.9622, 0.9523, 0.6407], ["O", 0.3976, 0.163, 0.7315], ["La", 0.1151, 0.6658, 0.9352], ["La", 0.4784, 0.6375, 0.8087], ["O", 0.5366, 0.5295, 0.6405], ["O", 0.8348, 0.1442, 0.9634], ["O", 0.8872, 0.1038, 0.8309], ["O", 0.0826, 0.9132, 0.871], ["La", 0.8573, 0.2655, 0.7504], ["O", 0.7683, 0.019, 0.9203], ["O", 0.2949, 0.1304, 0.9614], ["O", 0.483, 0.0532, 0.8359], ["O", 0.1939, 0.3454, 0.9627], ["La", 0.7798, 0.2953, 0.668], ["La", 0.2006, 0.2381, 0.805], ["O", 0.3212, 0.1079, 0.6393], ["O", 0.7784, 0.6862, 0.7165], ["O", 0.0701, 0.8066, 0.7625], ["O", 0.7442, 0.1227, 0.7949], ["La", 0.7463, 0.7256, 0.6644], ["B", 0.17, 0.0065, 0.9604], ["O", 0.8922, 0.4414, 0.7888], ["O", 0.9112, 0.4371, 0.7082], ["O", 0.8934, 0.238, 0.871]]}, "structure_after_r2scan": {"lattice_angstrom": [[9.567, 5.524, 0.0], [-9.567, 5.524, 0.0], [0.0, 0.0, 46.724]], "sites_fractional": [["Ga", 0.9916, 0.4856, 0.5995], ["Ga", 0.1658, 0.8326, 0.5906], ["Ga", 0.9934, 0.9934, 0.6025], ["Ga", 0.1739, 0.3324, 0.6031], ["Ga", 0.3316, 0.669, 0.6032], ["Ga", 0.3288, 0.1635, 0.6001], ["Ga", 0.5057, 0.5083, 0.6023], ["Ga", 0.6639, 0.8332, 0.6002], ["Ga", 0.5023, 0.0041, 0.5987], ["Ga", 0.6593, 0.3342, 0.6018], ["Ga", 0.8397, 0.6624, 0.6017], ["Ga", 0.8352, 0.1647, 0.6014], ["N", 0.1609, 0.6611, 0.5869], ["N", 0.3339, 0.0003, 0.5853], ["N", 0.162, 0.1595, 0.5874], ["N", 0.3362, 0.5053, 0.5884], ["N", 0.4959, 0.8339, 0.5867], ["N", 0.4929, 0.3334, 0.5872], ["N", 0.6747, 0.6697, 0.5873], ["N", 0.8311, 0.9977, 0.5867], ["N", 0.6689, 0.1706, 0.5872], ["N", 0.8296, 0.4946, 0.5864], ["N", 0.9988, 0.8326, 0.5859], ["N", 0.0054, 0.3281, 0.5867], ["Ga", 0.1663, 0.663, 0.5444], ["Ga", 0.3358, 0.0027, 0.5434], ["Ga", 0.1654, 0.1658, 0.5458], ["Ga", 0.3337, 0.5003, 0.5463], ["Ga", 0.4994, 0.8329, 0.5452], ["Ga", 0.4995, 0.3342, 0.5455], ["Ga", 0.6677, 0.6669, 0.5456], ["Ga", 0.833, 0.0, 0.5454], ["Ga", 0.6685, 0.1685, 0.5454], ["Ga", 0.8323, 0.4993, 0.5452], ["Ga", 0.9966, 0.8336, 0.5441], ["Ga", 0.0011, 0.3316, 0.5454], ["N", 0.0, 0.5, 0.5312], ["N", 0.1667, 0.8333, 0.5312], ["N", 0.0, 0.0, 0.5312], ["N", 0.1667, 0.3333, 0.5312], ["N", 0.3333, 0.6667, 0.5312], ["N", 0.3333, 0.1667, 0.5312], ["N", 0.5, 0.5, 0.5312], ["N", 0.6667, 0.8333, 0.5312], ["N", 0.5, 0.0, 0.5312], ["N", 0.6667, 0.3333, 0.5312], ["N", 0.8333, 0.6667, 0.5312], ["N", 0.8333, 0.1667, 0.5312], ["Ga", 0.0, 0.5, 0.4893], ["Ga", 0.1667, 0.8333, 0.4893], ["Ga", 0.0, 0.0, 0.4893], ["Ga", 0.1667, 0.3333, 0.4893], ["Ga", 0.3333, 0.6667, 0.4893], ["Ga", 0.3333, 0.1667, 0.4893], ["Ga", 0.5, 0.5, 0.4893], ["Ga", 0.6667, 0.8333, 0.4893], ["Ga", 0.5, 0.0, 0.4893], ["Ga", 0.6667, 0.3333, 0.4893], ["Ga", 0.8333, 0.6667, 0.4893], ["Ga", 0.8333, 0.1667, 0.4893], ["N", 0.1667, 0.6667, 0.4756], ["N", 0.3333, 1.0, 0.4756], ["N", 0.1667, 0.1667, 0.4756], ["N", 0.3333, 0.5, 0.4756], ["N", 0.5, 0.8333, 0.4756], ["N", 0.5, 0.3333, 0.4756], ["N", 0.6667, 0.6667, 0.4756], ["N", 0.8333, 1.0, 0.4756], ["N", 0.6667, 0.1667, 0.4756], ["N", 0.8333, 0.5, 0.4756], ["N", 0.0, 0.8333, 0.4756], ["N", 1.0, 0.3333, 0.4756], ["Ga", 0.1667, 0.6667, 0.4337], ["Ga", 0.3333, 1.0, 0.4337], ["Ga", 0.1667, 0.1667, 0.4337], ["Ga", 0.3333, 0.5, 0.4337], ["Ga", 0.5, 0.8333, 0.4337], ["Ga", 0.5, 0.3333, 0.4337], ["Ga", 0.6667, 0.6667, 0.4337], ["Ga", 0.8333, 1.0, 0.4337], ["Ga", 0.6667, 0.1667, 0.4337], ["Ga", 0.8333, 0.5, 0.4337], ["Ga", 0.0, 0.8333, 0.4337], ["Ga", 1.0, 0.3333, 0.4337], ["N", 0.0, 0.5, 0.42], ["N", 0.1667, 0.8333, 0.42], ["N", 0.0, 0.0, 0.42], ["N", 0.1667, 0.3333, 0.42], ["N", 0.3333, 0.6667, 0.42], ["N", 0.3333, 0.1667, 0.42], ["N", 0.5, 0.5, 0.42], ["N", 0.6667, 0.8333, 0.42], ["N", 0.5, 0.0, 0.42], ["N", 0.6667, 0.3333, 0.42], ["N", 0.8333, 0.6667, 0.42], ["N", 0.8333, 0.1667, 0.42], ["Ga", 0.0, 0.5, 0.3782], ["Ga", 0.1667, 0.8333, 0.3782], ["Ga", 0.0, 0.0, 0.3782], ["Ga", 0.1667, 0.3333, 0.3782], ["Ga", 0.3333, 0.6667, 0.3782], ["Ga", 0.3333, 0.1667, 0.3782], ["Ga", 0.5, 0.5, 0.3782], ["Ga", 0.6667, 0.8333, 0.3782], ["Ga", 0.5, 0.0, 0.3782], ["Ga", 0.6667, 0.3333, 0.3782], ["Ga", 0.8333, 0.6667, 0.3782], ["Ga", 0.8333, 0.1667, 0.3782], ["N", 0.1667, 0.6667, 0.3645], ["N", 0.3333, 1.0, 0.3645], ["N", 0.1667, 0.1667, 0.3645], ["N", 0.3333, 0.5, 0.3645], ["N", 0.5, 0.8333, 0.3645], ["N", 0.5, 0.3333, 0.3645], ["N", 0.6667, 0.6667, 0.3645], ["N", 0.8333, 1.0, 0.3645], ["N", 0.6667, 0.1667, 0.3645], ["N", 0.8333, 0.5, 0.3645], ["N", 0.0, 0.8333, 0.3645], ["N", 1.0, 0.3333, 0.3645], ["H", 0.3333, 1.0, 0.3426], ["H", 0.1667, 0.1667, 0.3426], ["H", 0.3333, 0.5, 0.3426], ["H", 0.5, 0.8333, 0.3426], ["H", 0.6667, 0.6667, 0.3426], ["H", 0.6667, 0.1667, 0.3426], ["H", 0.8333, 0.5, 0.3426], ["H", 0.0, 0.8333, 0.3426], ["H", 1.0, 0.3333, 0.3426], ["Ga", 0.9986, 0.496, 0.9979], ["Ga", 0.166, 0.834, 0.0011], ["Ga", 0.0045, 0.0, 0.0005], ["Ga", 0.1679, 0.334, 0.0018], ["Ga", 0.3367, 0.6728, 0.9983], ["Ga", 0.3368, 0.1709, 0.0005], ["Ga", 0.492, 0.4983, 0.9986], ["Ga", 0.6697, 0.84, 1.0], ["Ga", 0.5014, 0.0006, 0.0064], ["Ga", 0.6659, 0.3341, 0.997], ["Ga", 0.8367, 0.6634, 0.9981], ["Ga", 0.8347, 0.1648, 0.0013], ["N", 0.1664, 0.6677, 0.0127], ["N", 0.3349, 0.0019, 0.0145], ["N", 0.1686, 0.1669, 0.0146], ["N", 0.3327, 0.5055, 0.0142], ["N", 0.5033, 0.8352, 0.0149], ["N", 0.4999, 0.3371, 0.0133], ["N", 0.6662, 0.6669, 0.0104], ["N", 0.8387, 0.9993, 0.0142], ["N", 0.6687, 0.1679, 0.0138], ["N", 0.8328, 0.4961, 0.0131], ["N", 0.9989, 0.8315, 0.0142], ["N", 0.9995, 0.3313, 0.014], ["Ga", 0.1663, 0.6661, 0.0548], ["Ga", 0.3323, 0.0003, 0.0565], ["Ga", 0.1667, 0.1667, 0.0559], ["Ga", 0.3338, 0.5011, 0.0554], ["Ga", 0.4999, 0.8318, 0.0564], ["Ga", 0.5004, 0.3343, 0.055], ["Ga", 0.6668, 0.6661, 0.0542], ["Ga", 0.8346, 0.9999, 0.0557], ["Ga", 0.6683, 0.1689, 0.0559], ["Ga", 0.8335, 0.4993, 0.0546], ["Ga", 0.999, 0.8326, 0.0556], ["Ga", 0.0003, 0.3339, 0.0555], ["N", 0.0, 0.5, 0.0693], ["N", 0.1667, 0.8333, 0.0693], ["N", 0.0, 0.0, 0.0693], ["N", 0.1667, 0.3333, 0.0693], ["N", 0.3333, 0.6667, 0.0693], ["N", 0.3333, 0.1667, 0.0693], ["N", 0.5, 0.5, 0.0693], ["N", 0.6667, 0.8333, 0.0693], ["N", 0.5, 0.0, 0.0693], ["N", 0.6667, 0.3333, 0.0693], ["N", 0.8333, 0.6667, 0.0693], ["N", 0.8333, 0.1667, 0.0693], ["Ga", 0.0, 0.5, 0.1112], ["Ga", 0.1667, 0.8333, 0.1112], ["Ga", 0.0, 0.0, 0.1112], ["Ga", 0.1667, 0.3333, 0.1112], ["Ga", 0.3333, 0.6667, 0.1112], ["Ga", 0.3333, 0.1667, 0.1112], ["Ga", 0.5, 0.5, 0.1112], ["Ga", 0.6667, 0.8333, 0.1112], ["Ga", 0.5, 0.0, 0.1112], ["Ga", 0.6667, 0.3333, 0.1112], ["Ga", 0.8333, 0.6667, 0.1112], ["Ga", 0.8333, 0.1667, 0.1112], ["N", 0.1667, 0.6667, 0.1249], ["N", 0.3333, 1.0, 0.1249], ["N", 0.1667, 0.1667, 0.1249], ["N", 0.3333, 0.5, 0.1249], ["N", 0.5, 0.8333, 0.1249], ["N", 0.5, 0.3333, 0.1249], ["N", 0.6667, 0.6667, 0.1249], ["N", 0.8333, 1.0, 0.1249], ["N", 0.6667, 0.1667, 0.1249], ["N", 0.8333, 0.5, 0.1249], ["N", 0.0, 0.8333, 0.1249], ["N", 1.0, 0.3333, 0.1249], ["Ga", 0.1667, 0.6667, 0.1668], ["Ga", 0.3333, 1.0, 0.1668], ["Ga", 0.1667, 0.1667, 0.1668], ["Ga", 0.3333, 0.5, 0.1668], ["Ga", 0.5, 0.8333, 0.1668], ["Ga", 0.5, 0.3333, 0.1668], ["Ga", 0.6667, 0.6667, 0.1668], ["Ga", 0.8333, 1.0, 0.1668], ["Ga", 0.6667, 0.1667, 0.1668], ["Ga", 0.8333, 0.5, 0.1668], ["Ga", 0.0, 0.8333, 0.1668], ["Ga", 1.0, 0.3333, 0.1668], ["N", 0.0, 0.5, 0.1805], ["N", 0.1667, 0.8333, 0.1805], ["N", 0.0, 0.0, 0.1805], ["N", 0.1667, 0.3333, 0.1805], ["N", 0.3333, 0.6667, 0.1805], ["N", 0.3333, 0.1667, 0.1805], ["N", 0.5, 0.5, 0.1805], ["N", 0.6667, 0.8333, 0.1805], ["N", 0.5, 0.0, 0.1805], ["N", 0.6667, 0.3333, 0.1805], ["N", 0.8333, 0.6667, 0.1805], ["N", 0.8333, 0.1667, 0.1805], ["Ga", 0.0, 0.5, 0.2223], ["Ga", 0.1667, 0.8333, 0.2223], ["Ga", 0.0, 0.0, 0.2223], ["Ga", 0.1667, 0.3333, 0.2223], ["Ga", 0.3333, 0.6667, 0.2223], ["Ga", 0.3333, 0.1667, 0.2223], ["Ga", 0.5, 0.5, 0.2223], ["Ga", 0.6667, 0.8333, 0.2223], ["Ga", 0.5, 0.0, 0.2223], ["Ga", 0.6667, 0.3333, 0.2223], ["Ga", 0.8333, 0.6667, 0.2223], ["Ga", 0.8333, 0.1667, 0.2223], ["N", 0.1667, 0.6667, 0.236], ["N", 0.3333, 1.0, 0.236], ["N", 0.1667, 0.1667, 0.236], ["N", 0.3333, 0.5, 0.236], ["N", 0.5, 0.8333, 0.236], ["N", 0.5, 0.3333, 0.236], ["N", 0.6667, 0.6667, 0.236], ["N", 0.8333, 1.0, 0.236], ["N", 0.6667, 0.1667, 0.236], ["N", 0.8333, 0.5, 0.236], ["N", 0.0, 0.8333, 0.236], ["N", 1.0, 0.3333, 0.236], ["H", 0.3333, 1.0, 0.2579], ["H", 0.1667, 0.1667, 0.2579], ["H", 0.3333, 0.5, 0.2579], ["H", 0.5, 0.8333, 0.2579], ["H", 0.6667, 0.6667, 0.2579], ["H", 0.6667, 0.1667, 0.2579], ["H", 0.8333, 0.5, 0.2579], ["H", 0.0, 0.8333, 0.2579], ["H", 1.0, 0.3333, 0.2579], ["O", 0.8582, 0.1795, 0.7037], ["La", 0.5125, 0.3114, 0.8484], ["La", 0.5135, 0.0396, 0.7902], ["O", 0.0277, 0.4823, 0.9602], ["La", 0.9994, 0.2976, 0.9242], ["O", 0.4182, 0.7504, 0.7159], ["O", 0.2388, 0.8762, 0.8028], ["B", 0.4181, 0.821, 0.7403], ["O", 0.6328, 0.8231, 0.6386], ["O", 0.2462, 0.2362, 0.7519], ["La", 0.5378, 0.7038, 0.9234], ["O", 0.2052, 0.311, 0.6407], ["O", 0.8838, 0.6493, 0.9615], ["O", 0.5837, 0.6293, 0.7514], ["La", 0.159, 0.6162, 0.7931], ["O", 0.2765, 0.4822, 0.7817], ["O", 0.0799, 0.3519, 0.8372], ["O", 0.48, 0.0231, 0.6382], ["O", 0.0903, 0.1904, 0.9017], ["B", 0.0546, 0.562, 0.7179], ["B", 0.7805, 0.0379, 0.7119], ["O", 0.4078, 0.7644, 0.7671], ["O", 0.0492, 0.9973, 0.9611], ["O", 0.6693, 0.8909, 0.9618], ["La", 0.282, 0.4544, 0.871], ["O", 0.4183, 0.4586, 0.8297], ["B", 0.9575, 0.247, 0.8468], ["O", 0.1834, 0.8811, 0.9616], ["O", 0.5456, 0.8839, 0.8257], ["La", 0.0172, 0.1544, 0.6676], ["O", 0.7633, 0.7229, 0.9295], ["La", 0.2215, 0.9346, 0.7196], ["O", 0.556, 0.5508, 0.7027], ["O", 0.0887, 0.9809, 0.7997], ["La", 0.4986, 0.8576, 0.67], ["O", 0.8096, 0.8742, 0.8692], ["B", 0.3045, 0.439, 0.9491], ["O", 0.9719, 0.1646, 0.7812], ["O", 0.7392, 0.9393, 0.6908], ["La", 0.9258, 0.8274, 0.834], ["O", 0.2888, 0.9312, 0.6699], ["O", 0.6632, 0.3451, 0.8885], ["O", 0.635, 0.3394, 0.6402], ["La", 0.0904, 0.6691, 0.6592], ["O", 0.473, 0.4603, 0.8913], ["B", 0.1851, 0.2, 0.7236], ["O", 0.7594, 0.0113, 0.7404], ["La", 0.496, 0.3042, 0.923], ["O", 0.6347, 0.2262, 0.7469], ["La", 0.8807, 0.4829, 0.8745], ["La", 0.9653, 0.9506, 0.9066], ["B", 0.6425, 0.6317, 0.7253], ["O", 0.2864, 0.6509, 0.834], ["O", 0.2304, 0.3049, 0.7043], ["O", 0.3631, 0.7142, 0.9606], ["La", 0.6871, 0.9925, 0.8644], ["O", 0.1273, 0.7012, 0.7096], ["O", 0.9445, 0.6843, 0.9121], ["B", 0.7588, 0.0145, 0.9478], ["O", 0.0795, 0.5111, 0.8972], ["O", 0.3468, 0.121, 0.8886], ["La", 0.3369, 0.8603, 0.853], ["O", 0.7701, 0.8, 0.8001], ["O", 0.2878, 0.4955, 0.9247], ["O", 0.3987, 0.2116, 0.7847], ["O", 0.442, 0.4809, 0.9591], ["O", 0.8404, 0.1646, 0.6403], ["B", 0.3643, 0.0267, 0.6491], ["B", 0.3616, 0.2166, 0.7582], ["O", 0.1003, 0.5128, 0.7399], ["La", 0.3414, 0.5238, 0.7354], ["O", 0.4193, 0.9456, 0.7382], ["O", 0.2503, 0.1945, 0.8517], ["O", 0.3083, 0.6994, 0.6411], ["La", 0.8713, 0.8903, 0.7582], ["O", 0.9701, 0.6257, 0.8275], ["B", 0.5502, 0.219, 0.7256], ["O", 0.8891, 0.6736, 0.64], ["B", 0.1471, 0.9058, 0.7884], ["O", 0.089, 0.0652, 0.7178], ["B", 0.8578, 0.68, 0.9344], ["O", 0.4692, 0.8083, 0.8896], ["O", 0.5726, 0.2364, 0.697], ["B", 0.866, 0.5036, 0.8131], ["O", 0.6291, 0.3068, 0.96], ["La", 0.4467, 0.3516, 0.6684], ["O", 0.7423, 0.4336, 0.8274], ["O", 0.9825, 0.4647, 0.6383], ["B", 0.8734, 0.139, 0.8015], ["B", 0.2385, 0.0914, 0.8703], ["O", 0.9631, 0.9627, 0.6411], ["O", 0.4109, 0.1923, 0.7327], ["La", 0.1618, 0.671, 0.9336], ["La", 0.5058, 0.669, 0.8047], ["O", 0.5399, 0.5363, 0.6408], ["O", 0.8322, 0.14, 0.9623], ["O", 0.8994, 0.1175, 0.8304], ["O", 0.1241, 0.9544, 0.8687], ["La", 0.8674, 0.2847, 0.7514], ["O", 0.7789, 0.0153, 0.9191], ["O", 0.301, 0.1303, 0.9614], ["O", 0.4862, 0.0868, 0.8371], ["O", 0.1875, 0.3378, 0.9627], ["La", 0.7835, 0.3045, 0.668], ["La", 0.2062, 0.2627, 0.8052], ["O", 0.3274, 0.122, 0.6398], ["O", 0.7823, 0.7215, 0.7192], ["O", 0.097, 0.8473, 0.7617], ["O", 0.7588, 0.1472, 0.7952], ["La", 0.7516, 0.74, 0.6662], ["B", 0.1786, 0.0043, 0.9601], ["O", 0.9062, 0.4627, 0.789], ["O", 0.9429, 0.4758, 0.7011], ["O", 0.8778, 0.2479, 0.8689]]}, "definitions": "The barrier for holes is the channel's valence edge less the insulator's, and that for electrons is the insulator's conduction edge less the channel's. By our own rule, the glass's valence edge passes over one filled level for every 20 anions, which in oxides usually puts it 0.2 to 0.7 eV under the highest, and with nitrogen can put it further. Its conduction edge passes over up to as many empty levels that are spread over fewer than ten atoms.", "run_times": ["r²SCAN and HSE06 on the channel's crystal (4 atoms): 11 s on 16 vCPUs (Intel Xeon).", "melt, quench and vibrations of the glass with PET-MAD, 6 runs (100 atoms): 2,052 to 2,520 s each on 4 vCPUs (AMD EPYC).", "r²SCAN relaxation of the glass in the DFT code, 6 runs (100 atoms): 241 to 827 s each on 16 vCPUs (AMD EPYC).", "levels of the glass in the DFT code, once with HSE06 and twice with dielectric-dependent PBE0, 6 runs (100 atoms): 228 to 467 s each on 16 vCPUs (AMD EPYC).", "melt and quench of the insulator on the channel with PET-MAD, 10 runs (282 atoms): 700 to 1,609 s each on 16 vCPUs (AMD EPYC, Intel Xeon).", "r²SCAN relaxation of the stack in the DFT code, 10 runs (372 atoms): 352 to 2,096 s each on 16 vCPUs (AMD EPYC, Intel Xeon)."]}